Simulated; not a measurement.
{"material": "Fd-3m LaNi₂(111) on Pm-3m MgPd(111)", "family": "joints between two conductors", "design": {"substrate": "MgPd", "film": "LaNi2", "fit": 1}, "method": "One abrupt interface between two stoichiometric slabs in vacuum, at 0 K, with the film strained to the substrate. Indices are on the axes of each space group's standard setting. Each crystal was relaxed beforehand in r²SCAN+rVV10 in VASP. The learned potential PET-MAD ranked its faces and endings, and with D3 chose the arrangement, and but for magnetic metals and some other magnets set the film's thinning and inner displacements and each slab's far face, which DFT holds as they are. r²SCAN+rVV10 in our DFT code (PAW, 480 eV, dipole correction) relaxed up to 6 Å on each side of the interface, and the same atoms of each slab alone, for up to three pairs of endings. The values are those of the pair with the highest work of separation less the cost of its two cuts, which is the potential's less what the bare slabs gain in DFT. That pair's bare film is then compared, by its shape, with a table, made once beforehand, of the substrates that this library's calculations relaxed for the same cut of its face. Here the most like of them lies clearly above the lowest in a cell that tiles this one, of those with no more paired anions. So the film is also started from that lowest slab, strained to fit, and relaxed and run in the same way as the search's. It ends 0.39 J/m² lower, so the work of separation, the film's bare levels and the contact potential are that film's.", "check_against_measurements": {"summary": "The works were compared with published values for 30 pairs. The 6 pairs of solid elements, whose values rest on estimated surface energies, were 0.27 J/m² off (root mean square), but the 24 of a metal on a carbide, nitride or boride, mostly measured as liquid drops and then raised by 28% (the median by which the solid metals' calculated surface energies exceed their liquids' measured surface tensions), were 1.3 J/m² too high on average, and their differences hardly beat predicting none (1.15 against 1.26 J/m²). The work functions of 41 faces, nearly all of elements, were 0.31 eV off, and 0.11 eV too low on average. Works between other compounds, and the distance, are unchecked. About a fifth of the library was added after this comparison: most of its magnets, ordered alloys and semimetals, every crystal of over 24 atoms, and those with Pr, Nd or a noble gas.", "properties": {"work of separation": {"bar": "missed, with an error in a change of 1.18 J/m², against a bar of 0.45 and 1.44 for predicting no change", "least_change_taken_as_resolved": "1.45 J/m²"}, "contact potential": {"bar": "missed, with an error in a change of 0.41 eV, against a bar of 0.30 and 0.82 for predicting no change", "least_change_taken_as_resolved": "0.45 eV"}}}, "warnings": ["Nothing tests how far the two crystals would react in time, or whether this interface could be grown. Other faces, endings or oxygen contents can give very different values."], "caution": "Some of these results are doubtful; see the notes after them.", "substrate": {"formula": "MgPd", "space_group": "Pm-3m", "lattice_lengths_A": [3.142, 3.142, 3.142], "face": "(111)", "cells_in_the_ending": 1, "outer_planes_before_relaxing": "Pd, Mg at 0.9 Å, Pd at 1.8 Å, Mg at 2.7 Å", "on_the_relaxed_bare_face": "each element's outermost atom lies at a depth of 0.0 Å for Pd and 0.6 Å for Mg", "bare_work_function_eV": 4.44}, "film": {"formula": "LaNi2", "space_group": "Fd-3m", "lattice_lengths_A": [7.277, 7.277, 7.277], "face": "(111)", "cells_in_the_ending": 1, "outer_planes_before_relaxing": "Ni, La at 0.5 Å, Ni₃ at 2.1 Å", "on_the_relaxed_bare_face": "each element's outermost atom lies at a depth of 0.0 Å for La and 0.6 Å for Ni", "note": "The lattice lengths are the unstrained crystal's, and the bare levels the strained film's.", "bare_work_function_eV": 3.25}, "fit": "3 cells of LaNi₂(111) on 4 of MgPd(111), with [11-2] along [10-1], in 68.4 Å² and 110 atoms; the film is strained by −0.3% and −0.3% in the plane and +0.4% along its normal", "values": {"work_of_separation_J_per_m2": null, "shortest_distance_across_A": null, "contact_potential_eV": null}, "standard_errors": {"work_of_separation_J_per_m2": null, "shortest_distance_across_A": null, "contact_potential_eV": null}, "definitions": {"work_of_separation_J_per_m2": "The energy to part the interface into two relaxed slabs, with the film still strained.", "shortest_distance_across_A": "The shortest distance between an atom of the substrate and one of the film.", "contact_potential_eV": "The film's work function less the substrate's, on the bare faces that join.", "standard_errors": "Rough allowances for tied endings or joined cells, a field in a slab, charge in r²SCAN's bands or a semimetal's gap on the k-mesh. They aren't statistical, and leave out the method's own error."}, "search": ["MgPd ends, before relaxing and in one cell of its face, in Pd, Mg at 0.9 Å, Pd at 1.8 Å, Mg at 2.7 Å", "LaNi₂ ends, before relaxing and in one cell of its face, in Ni, La at 0.5 Å, Ni₃ at 2.1 Å"], "other_endings": null, "bonding": null, "structure": {"cell_A": [[8.887, 0.0, 0.0], [-4.444, 7.697, 0.0], [0.0, 0.0, 38.4]], "symbols": "Mg Pd Mg Pd Mg Pd Mg Pd Mg Pd Mg Pd Mg Pd Mg Pd Mg Pd Mg Pd Mg Pd Mg Pd Mg Pd Mg Pd Mg Pd Mg Pd Mg Pd Mg Pd Mg Pd Mg Pd Mg Pd Mg Pd Mg Pd Mg Pd Mg Pd Mg Pd Mg Pd Mg Pd La Ni Ni Ni La Ni La Ni Ni Ni La Ni La Ni Ni Ni La Ni La Ni Ni Ni La Ni La Ni Ni Ni La Ni La Ni Ni Ni La Ni La Ni Ni Ni La Ni La Ni Ni Ni La Ni La Ni Ni Ni La Ni", "substrate_atoms": 56, "positions_from_the_learned_potential_A": [[0.0, 2.57, 6.62], [2.22, 1.29, 7.65], [0.0, 0.0, 8.39], [0.0, 2.57, 9.34], [2.22, 1.28, 10.27], [-4.44, 7.7, 11.14], [0.0, 2.57, 12.04], [2.22, 1.28, 12.95], [0.01, 0.0, 13.87], [0.02, 2.55, 14.75], [2.22, 1.28, 15.76], [4.44, 7.66, 16.6], [0.06, 2.52, 17.47], [2.23, 1.29, 18.7], [-2.22, 6.42, 6.62], [0.0, 5.13, 7.65], [-2.22, 3.85, 8.39], [-2.22, 6.41, 9.34], [0.0, 5.13, 10.27], [-2.22, 3.85, 11.14], [-2.22, 6.41, 12.04], [-0.0, 5.13, 12.95], [6.66, 3.85, 13.87], [-2.22, 6.44, 14.75], [-0.01, 5.13, 15.56], [6.66, 3.85, 16.57], [-2.22, 6.49, 17.46], [-0.09, 5.21, 18.09], [4.45, 2.57, 6.62], [6.67, 1.29, 7.65], [4.45, 0.0, 8.39], [4.45, 2.57, 9.34], [6.67, 1.28, 10.27], [0.0, 7.7, 11.14], [4.44, 2.57, 12.04], [6.67, 1.28, 12.95], [4.43, 0.01, 13.87], [4.41, 2.56, 14.75], [6.66, 1.3, 15.56], [4.47, 0.03, 16.62], [4.37, 2.55, 17.46], [6.77, 1.31, 18.09], [2.23, 6.42, 6.62], [4.45, 5.13, 7.65], [2.23, 3.85, 8.39], [2.22, 6.41, 9.34], [4.45, 5.13, 10.27], [2.22, 3.85, 11.14], [2.22, 6.41, 12.04], [4.44, 5.13, 12.95], [2.22, 3.84, 13.86], [2.22, 6.42, 14.73], [4.45, 5.13, 15.56], [2.18, 3.87, 16.61], [2.21, 6.42, 17.48], [4.4, 5.04, 18.09], [2.23, 1.31, 31.78], [0.02, 0.01, 30.25], [-2.24, 6.44, 30.25], [0.02, 2.61, 30.25], [2.23, 1.31, 28.67], [-3.7, 6.44, 28.15], [-0.74, 1.31, 27.64], [-2.96, 5.15, 26.08], [3.7, 6.44, 26.08], [1.48, 0.02, 26.08], [-0.73, 1.29, 24.5], [2.22, 1.31, 24.05], [-3.66, 6.42, 23.34], [-1.5, 2.65, 21.95], [0.8, 1.39, 21.95], [7.37, 0.07, 21.94], [4.76, 6.85, 20.05], [-0.57, 1.67, 20.04], [-2.21, 3.87, 31.78], [4.46, 2.57, 30.25], [6.65, 1.3, 30.25], [4.46, 5.17, 30.25], [-2.22, 3.87, 28.67], [5.19, 1.31, 28.15], [3.71, 3.87, 27.64], [5.93, 0.02, 26.08], [3.7, 1.31, 26.08], [5.93, 2.59, 26.08], [3.69, 3.89, 24.5], [-2.22, 3.87, 24.04], [5.18, 1.35, 23.36], [3.02, 5.17, 21.94], [5.24, 3.86, 21.95], [3.0, 2.5, 21.96], [5.05, 0.77, 20.08], [3.93, 3.53, 20.04], [2.23, 6.44, 31.78], [0.02, 5.14, 30.25], [2.21, 3.87, 30.25], [4.46, 0.04, 30.25], [2.23, 6.44, 28.67], [0.74, 3.87, 28.15], [-0.74, 6.44, 27.64], [1.49, 2.59, 26.08], [-0.74, 3.87, 26.08], [1.48, 5.16, 26.08], [-0.73, 6.46, 24.5], [2.22, 6.44, 24.0], [0.71, 3.86, 23.35], [2.86, 0.04, 21.95], [0.71, 6.38, 21.94], [-1.52, 5.11, 21.94], [1.29, 4.02, 20.07], [-1.13, 6.42, 20.03]], "relaxed_positions_A": [[0.0, 2.57, 6.62], [2.22, 1.29, 7.65], [0.0, 0.0, 8.39], [0.0, 2.57, 9.34], [2.22, 1.28, 10.27], [-4.44, 7.7, 11.14], [0.0, 2.57, 12.04], [2.22, 1.28, 12.95], [0.01, 0.0, 13.88], [0.01, 2.55, 14.77], [2.23, 1.28, 15.74], [4.46, 7.64, 16.62], [0.03, 2.49, 17.47], [2.26, 1.29, 18.5], [-2.22, 6.42, 6.62], [0.0, 5.13, 7.65], [-2.22, 3.85, 8.39], [-2.22, 6.41, 9.34], [0.0, 5.13, 10.27], [-2.22, 3.85, 11.14], [-2.22, 6.41, 12.04], [0.0, 5.13, 12.95], [6.67, 3.85, 13.88], [-2.22, 6.43, 14.76], [0.01, 5.13, 15.59], [6.69, 3.84, 16.59], [-2.17, 6.46, 17.46], [-0.07, 5.16, 18.15], [4.45, 2.57, 6.62], [6.67, 1.29, 7.65], [4.45, 0.0, 8.39], [4.45, 2.57, 9.34], [6.67, 1.28, 10.27], [0.0, 7.7, 11.14], [4.44, 2.57, 12.04], [6.67, 1.28, 12.95], [4.44, 0.0, 13.88], [4.43, 2.56, 14.76], [6.67, 1.28, 15.58], [4.5, 0.03, 16.64], [4.41, 2.59, 17.46], [6.74, 1.31, 18.14], [2.23, 6.42, 6.62], [4.45, 5.13, 7.65], [2.23, 3.85, 8.39], [2.22, 6.41, 9.34], [4.45, 5.13, 10.27], [2.22, 3.85, 11.14], [2.22, 6.41, 12.04], [4.44, 5.13, 12.95], [2.22, 3.84, 13.88], [2.22, 6.41, 14.77], [4.45, 5.12, 15.59], [2.18, 3.86, 16.64], [2.22, 6.4, 17.57], [4.46, 5.07, 18.14], [2.23, 1.31, 31.87], [0.01, 0.02, 30.34], [-2.24, 6.44, 30.34], [0.01, 2.61, 30.34], [2.22, 1.31, 28.76], [-3.7, 6.45, 28.24], [-0.74, 1.31, 27.73], [-2.96, 5.16, 26.17], [3.7, 6.45, 26.16], [1.48, 0.03, 26.17], [-0.73, 1.32, 24.58], [2.22, 1.31, 24.12], [-3.71, 6.41, 23.43], [-1.5, 2.66, 22.04], [0.77, 1.37, 22.05], [7.36, 0.06, 21.99], [4.94, 6.87, 20.12], [-0.7, 1.57, 20.15], [-2.22, 3.88, 31.87], [4.46, 2.58, 30.34], [6.65, 1.31, 30.34], [4.46, 5.18, 30.34], [-2.22, 3.88, 28.76], [5.18, 1.31, 28.24], [3.7, 3.88, 27.73], [5.93, 0.03, 26.17], [3.7, 1.31, 26.16], [5.92, 2.6, 26.17], [3.69, 3.88, 24.58], [-2.23, 3.88, 24.12], [5.2, 1.33, 23.44], [3.01, 5.18, 21.98], [5.24, 3.87, 22.03], [2.99, 2.53, 22.05], [4.96, 0.89, 20.14], [3.89, 3.68, 20.13], [2.23, 6.45, 31.87], [0.01, 5.15, 30.34], [2.2, 3.88, 30.34], [4.46, 0.05, 30.34], [2.22, 6.44, 28.76], [0.74, 3.88, 28.24], [-0.74, 6.44, 27.73], [1.48, 2.6, 26.17], [-0.75, 3.88, 26.16], [1.48, 5.16, 26.17], [-0.75, 6.47, 24.59], [2.22, 6.45, 24.05], [0.7, 3.89, 23.43], [2.89, 0.03, 22.05], [0.72, 6.39, 21.98], [-1.53, 5.12, 22.03], [1.23, 3.85, 20.13], [-1.0, 6.37, 20.13]], "largest_force_eV_per_A": 0.029}, "notes_on_the_results": {"warnings": ["Alone, the slab of LaNi₂ has rearranged, moving an atom of La by 3.3 Å. Its bare levels are that slab's, and the work is measured against it.", "The joined cell is the search's own, and wasn't started again from the lower bare film, so it may not be the lowest. A lower one would have a higher work, and could have another line-up and dipole.", "The comparison with measurements had each search's own bare slabs and joined cell, so it doesn't test a work that is found this way.", "Another pair of endings ties with the first, in this ranking or in the potential's alone, so its values could have come first."], "why_null": "Values of work_of_separation_J_per_m2, shortest_distance_across_A, contact_potential_eV, other_endings and bonding that aren't known to be sound are left out."}, "run_times": ["structure search with the learned potential PET-MAD and D3 (110 atoms): 439 s on 16 vCPUs (AMD EPYC).", "r²SCAN+rVV10 relaxation of a slab in our DFT code, 4 runs (54 to 110 atoms): 306 to 1,183 s each on 16 vCPUs (AMD EPYC).", "r²SCAN+rVV10 single point of a slab in our DFT code, 4 runs (54 to 110 atoms): 334 to 1,409 s each on 16 vCPUs (AMD EPYC).", "r²SCAN+rVV10 relaxation of a slab in our DFT code, 3 runs (56 to 110 atoms): 35 to 356 s each on 16 vCPUs (AMD EPYC).", "r²SCAN+rVV10 single point of a slab in our DFT code, 3 runs (56 to 110 atoms): 24 to 229 s each on 16 vCPUs (AMD EPYC).", "r²SCAN+rVV10 relaxation of the film that starts from the table's slab in our DFT code (54 atoms): 371 s on 16 vCPUs (Intel Xeon).", "r²SCAN+rVV10 single point of the film that starts from the table's slab in our DFT code (54 atoms): 564 s on 16 vCPUs (Intel Xeon)."]}